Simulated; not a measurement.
{"series": "The ions of M(NMe2)2(OH)2, in the gas", "what_changes": "the central atom, M", "about": "These values are gathered from the members' own records, and the series may have further members that aren't given here. A pair of members is compared in the methods that have both. The methods disagree on it if two put it in opposite orders, each by more than any stated margin, and it's otherwise too close to tell if one is within that margin. Signs are counted likewise. A percentage is null where the mean size is within the margin. Agreement between methods doesn't show that they're right.", "quantities": [{"quantity": "the vertical ionisation energy, in eV", "methods_and_checks": ["Single points in PySCF, in a triple-zeta basis with diffuse functions (quadruple zeta for CCSD(T)), on ωB97X-D3(BJ) structures, with a shared spin–orbit shift and, unless the value is vertical, zero-point energy. A member may never have been made. The check that follows covers only the members that are marked as within it. On 24 measured vertical ionisation energies of transition metals' compounds (d⁰ and d¹⁰ halides and oxides, metallocenes and two carbonyls), ωB97M-V is off by a mean of 0.22 eV (2.3%), which passes the limit of 5% that was set beforehand, as do its trends."], "members": [{"member": "Ti(NMe2)2(OH)2", "ωB97M-V": 7.96, "PBE0-D3(BJ)": 7.72, "r²SCAN-D4": 7.5, "B2GP-PLYP-D3(BJ)": 7.92}, {"member": "Zr(NMe2)2(OH)2", "ωB97M-V": 7.75, "PBE0-D3(BJ)": 7.51, "r²SCAN-D4": 7.27, "B2GP-PLYP-D3(BJ)": 7.74}, {"member": "Hf(NMe2)2(OH)2", "ωB97M-V": 7.72, "PBE0-D3(BJ)": 7.31, "r²SCAN-D4": 7.07, "B2GP-PLYP-D3(BJ)": 7.56}], "agreement": {"margin": 0.05, "all methods": {"on_each_member's_sign": {"agree": 3, "disagree": 0}, "on_each_pair's_order": {"agree": 2, "disagree": 0, "too_close_to_tell": 1}}, "PBE0-D3(BJ) against ωB97M-V": {"on_each_member's_sign": {"agree": 3, "disagree": 0}, "on_each_pair's_order": {"agree": 2, "disagree": 0, "too_close_to_tell": 1}, "mean_difference": -0.297, "mean_absolute_difference_as_percent_of_the_mean_size": 3.8, "mean_absolute_difference_in_changes_between_members_as_percent_of_their_mean_size": 70.8}, "r²SCAN-D4 against ωB97M-V": {"on_each_member's_sign": {"agree": 3, "disagree": 0}, "on_each_pair's_order": {"agree": 2, "disagree": 0, "too_close_to_tell": 1}, "mean_difference": -0.53, "mean_absolute_difference_as_percent_of_the_mean_size": 6.8, "mean_absolute_difference_in_changes_between_members_as_percent_of_their_mean_size": 79.2}, "B2GP-PLYP-D3(BJ) against ωB97M-V": {"on_each_member's_sign": {"agree": 3, "disagree": 0}, "on_each_pair's_order": {"agree": 2, "disagree": 0, "too_close_to_tell": 1}, "mean_difference": -0.07, "mean_absolute_difference_as_percent_of_the_mean_size": 0.9, "mean_absolute_difference_in_changes_between_members_as_percent_of_their_mean_size": 62.5}}}, {"quantity": "the adiabatic ionisation energy, in eV", "methods_and_checks": ["Single points in PySCF, in a triple-zeta basis with diffuse functions (quadruple zeta for CCSD(T)), on ωB97X-D3(BJ) structures, with a shared spin–orbit shift and, unless the value is vertical, zero-point energy. A member may never have been made. Each ion has the lowest form that any start reached. Other isomers weren't searched for, and may lie lower. The check that follows covers only the members that are marked as within it. On 23 measured adiabatic ionisation energies of transition metals' compounds (small oxides, carbonyls, Cp compounds and three monofluorides), ωB97M-V is off by a mean of 0.22 eV (2.9%), which passes the limit of 5% that was set beforehand, as do its trends."], "members": [{"member": "Ti(NMe2)2(OH)2", "note": "In the reference determinant of B2GP-PLYP-D3(BJ), Ti(NMe2)2(OH)2⁺ is a mixture of spins (⟨S²⟩ is 0.99, against 0.75 for a pure doublet), which makes B2GP-PLYP-D3(BJ) less sure.", "ωB97M-V": 7.02, "PBE0-D3(BJ)": 6.81, "r²SCAN-D4": 6.69, "B2GP-PLYP-D3(BJ)": 7.11}, {"member": "Zr(NMe2)2(OH)2", "ωB97M-V": 7.05, "PBE0-D3(BJ)": 6.82, "r²SCAN-D4": 6.68, "B2GP-PLYP-D3(BJ)": 7.01}, {"member": "Hf(NMe2)2(OH)2", "ωB97M-V": 7.13, "PBE0-D3(BJ)": 6.86, "r²SCAN-D4": 6.69, "B2GP-PLYP-D3(BJ)": 7.08}], "agreement": {"margin": 0.05, "all methods": {"on_each_member's_sign": {"agree": 3, "disagree": 0}, "on_each_pair's_order": {"agree": 0, "disagree": 0, "too_close_to_tell": 3}}, "PBE0-D3(BJ) against ωB97M-V": {"on_each_member's_sign": {"agree": 3, "disagree": 0}, "on_each_pair's_order": {"agree": 0, "disagree": 0, "too_close_to_tell": 3}, "mean_difference": -0.237, "mean_absolute_difference_as_percent_of_the_mean_size": 3.3, "mean_absolute_difference_in_changes_between_members_as_percent_of_their_mean_size": 54.5}, "r²SCAN-D4 against ωB97M-V": {"on_each_member's_sign": {"agree": 3, "disagree": 0}, "on_each_pair's_order": {"agree": 0, "disagree": 0, "too_close_to_tell": 3}, "mean_difference": -0.38, "mean_absolute_difference_as_percent_of_the_mean_size": 5.4, "mean_absolute_difference_in_changes_between_members_as_percent_of_their_mean_size": 100.0}, "B2GP-PLYP-D3(BJ) against ωB97M-V": {"on_each_member's_sign": {"agree": 3, "disagree": 0}, "on_each_pair's_order": {"agree": 1, "disagree": 0, "too_close_to_tell": 2}, "mean_difference": 0.0, "mean_absolute_difference_as_percent_of_the_mean_size": 0.8, "mean_absolute_difference_in_changes_between_members_as_percent_of_their_mean_size": 127.3}}}, {"quantity": "the adiabatic electron affinity, in eV", "methods_and_checks": ["Single points in PySCF, in a triple-zeta basis with diffuse functions (quadruple zeta for CCSD(T)), on ωB97X-D3(BJ) structures, with a shared spin–orbit shift and, unless the value is vertical, zero-point energy. A member may never have been made. Each ion has the lowest form that any start reached. Other isomers weren't searched for, and may lie lower. The check that follows covers only the members that are marked as within it. On 36 measured adiabatic electron affinities of transition metals' compounds (mostly oxides and carbonyls, with only two halides), ωB97M-V is off by a mean of 0.20 eV (9.8%), which passes the limit of 12% that was set beforehand, as do its trends."], "members": [{"member": "Ti(NMe2)2(OH)2", "ωB97M-V": 0.48, "PBE0-D3(BJ)": 0.3, "r²SCAN-D4": 0.04, "B2GP-PLYP-D3(BJ)": 0.16}, {"member": "Zr(NMe2)2(OH)2", "note": "In ωB97M-V the anion lies above the neutral and a free electron, so it's at best metastable.", "ωB97M-V": -0.49, "PBE0-D3(BJ)": -0.48, "r²SCAN-D4": -0.38, "B2GP-PLYP-D3(BJ)": -0.56}, {"member": "Hf(NMe2)2(OH)2", "note": "No form of Hf(NMe2)2(OH)2⁻ was found that holds its electron and lies less than 1 eV above Hf(NMe2)2(OH)2, in ωB97X-D3(BJ) and without zero-point energy."}], "agreement": {"margin": 0.05, "all methods": {"on_each_member's_sign": {"agree": 1, "disagree": 0, "too_close_to_tell": 1}, "on_each_pair's_order": {"agree": 1, "disagree": 0}}, "PBE0-D3(BJ) against ωB97M-V": {"on_each_member's_sign": {"agree": 2, "disagree": 0}, "on_each_pair's_order": {"agree": 1, "disagree": 0}, "mean_difference": -0.085, "mean_absolute_difference_as_percent_of_the_mean_size": 19.6, "mean_absolute_difference_in_changes_between_members_as_percent_of_their_mean_size": 19.6}, "r²SCAN-D4 against ωB97M-V": {"on_each_member's_sign": {"agree": 1, "disagree": 0, "too_close_to_tell": 1}, "on_each_pair's_order": {"agree": 1, "disagree": 0}, "mean_difference": -0.165, "mean_absolute_difference_as_percent_of_the_mean_size": 56.7, "mean_absolute_difference_in_changes_between_members_as_percent_of_their_mean_size": 56.7}, "B2GP-PLYP-D3(BJ) against ωB97M-V": {"on_each_member's_sign": {"agree": 2, "disagree": 0}, "on_each_pair's_order": {"agree": 1, "disagree": 0}, "mean_difference": -0.195, "mean_absolute_difference_as_percent_of_the_mean_size": 40.2, "mean_absolute_difference_in_changes_between_members_as_percent_of_their_mean_size": 25.8}}}, {"quantity": "the peak of the total cross section for ionisation by electrons, in Å²", "methods_and_checks": ["The binary-encounter-Bethe (BEB) model, on PySCF's Hartree–Fock orbitals with its threshold moved to DFT's ionisation energy, or on G₀W₀'s levels from ωB97X-D3(BJ). Both have core potentials beyond Ne. On 1 measured peak cross section of a transition metal's compound, BEB on Hartree–Fock's levels is off by 0.30 Å² (2.0%), but that is too few to judge."], "members": [{"member": "Ti(NMe2)2(OH)2", "BEB on Hartree–Fock's levels": 22.1, "BEB on G₀W₀'s levels": 25.7}, {"member": "Zr(NMe2)2(OH)2", "BEB on Hartree–Fock's levels": 23.2, "BEB on G₀W₀'s levels": 26.9}, {"member": "Hf(NMe2)2(OH)2", "BEB on Hartree–Fock's levels": 23.1, "BEB on G₀W₀'s levels": 26.7}], "agreement": {"BEB on G₀W₀'s levels against BEB on Hartree–Fock's levels": {"on_each_member's_sign": {"agree": 3, "disagree": 0}, "on_each_pair's_order": {"agree": 3, "disagree": 0}, "mean_difference": 3.63, "mean_absolute_difference_as_percent_of_the_mean_size": 15.9, "mean_absolute_difference_in_changes_between_members_as_percent_of_their_mean_size": 9.1}}}, {"quantity": "the mean static electronic polarisability, in Å³", "methods_and_checks": ["ωB97M-V without its VV10 term, in PySCF, with all electrons in x2c-TZVPPall and diffuse functions. The polarisability is the electronic part alone, from the dipole in small static fields. The check that follows covers only the members that are marked as within it. On 16 measured polarisabilities (of hydrides, halides, three metallocenes and OsO4), ωB97M-V is off by a mean of 0.31 Å³ (3.6%), which passes the limit of 6% that was set beforehand, as do its trends."], "members": [{"member": "Ti(NMe2)2(OH)2", "ωB97M-V": 17.8}, {"member": "Zr(NMe2)2(OH)2", "ωB97M-V": 18.1}, {"member": "Hf(NMe2)2(OH)2", "ωB97M-V": 17.8}]}]}